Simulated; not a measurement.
{"formula": "LaTcSi", "space_group": "P4/nmm", "property": "orbital make-up of the electronic states", "method": {"name": "r²SCAN, with Löwdin's projections of the states", "program": "our DFT code", "known_error": "In our tests on 61 crystals, our DFT code and VASP agreed within 0.05 eV on a centre and 1 point on a share nine times in ten, but another choice of orbitals often changes a share by 10 to 60% of itself, and typically moves a centre by 0.1 eV, or by 0.3 for an early metal's d and 0.7 for a metal's p."}, "notes": ["Our DFT code projects the states on free atoms' orbitals, made orthogonal by Löwdin's method, and our own script averages over energy, so counts and shares are approximate.", "A shell's centre is the mean energy of the middle 80% of its filled states, over all its element's atoms, and its marks are the means around their 10% and 90% points. Its count includes its share of the bonds, so a formally empty shell has one too.", "Energies are from the Fermi level, and states are counted down to −12 eV, or −17 for La 5d and Si 3p. A shell may have gaps between its marks, so its centre is a mean and needn't be a level. Weight in a distant band can pull a mark far out, and the centre too.", "Densities of states are of both spins, and are converged to about 5%, except beside narrow peaks and in dips. Those at the Fermi level are averaged over about 0.1 eV, so beside a steep edge they take in its tail.", "The rest of the states lies in shells that aren't named, such as most elements' outer s, or in no orbital, as between the atoms. Most metals' empty p shells aren't projected on, so their neighbours' counts and shares take in part of that weight.", "The d shell of La is wide enough to take in part of the neighbours' states, so its weight in the filled states and at the Fermi level can be too high.", "The f shell of La is empty in the free atom, so its count is mixed in from other states, and its weight in the filled states and at the Fermi level depends much on the projection."], "structure": {"origin_choice": 2, "cell": {"a": 4.425, "c": 6.734}, "sites": [["La", "2c", 0.25, 0.25, 0.309], ["Tc", "2a", 0.75, 0.25, 0], ["Si", "2c", 0.25, 0.25, 0.8366]], "relaxed_in": "r²SCAN", "starting_structure": "a calculated one from the Open Quantum Materials Database"}, "values": {"filled_shells": {"La 5d": {"electrons_per_atom": 2.2, "centre_eV": -2.19, "lower_mark_eV": -6.2, "upper_mark_eV": -0.4}, "La 4f": {"electrons_per_atom": 0.2, "centre_eV": -1.64, "lower_mark_eV": -4.2, "upper_mark_eV": -0.4}, "Tc 4d": {"electrons_per_atom": 6.3, "centre_eV": -2.07, "lower_mark_eV": -4.6, "upper_mark_eV": -0.5}, "Si 3p": {"electrons_per_atom": 2.8, "centre_eV": -3.03, "lower_mark_eV": -4.4, "upper_mark_eV": -1.2}}, "states_at_the_fermi_level_per_eV_per_atom": 0.52, "mean_states_per_eV_per_atom_in_ranges_from_the_fermi_level": {"−1.5 to 0 eV": 0.89, "−0.3 to 0 eV": 0.36, "0 to 0.3 eV": 0.79, "0 to 1.5 eV": 0.73}, "shares_at_the_fermi_level_percent": {"La 5d": 43, "Tc 4d": 34, "Si 3p": 11, "La 4f": 4, "the rest": 9}, "states_at_the_fermi_level_per_eV_per_atom_of_its_element": {"La 5d": 0.67, "La 4f": 0.058, "Tc 4d": 0.53, "Si 3p": 0.17}}, "ground_state": {"method": "r²SCAN", "program": "our DFT code", "energy_above_hull_meV_per_atom": 0, "magnetic_order": "none"}, "notes_on_the_results": {"notes": ["Within 1.5 eV of the Fermi level the density of states, per eV and atom and averaged over about 0.1 eV, is highest (1.60) at −0.65 eV. It stays above half of that from −1.03 to −0.38 eV. Within 1.5 eV of the Fermi level it is lowest (0.33) at −0.15 eV."]}, "run_times": {"this_property": ["Our DFT code, r²SCAN single point with density of states (6 atoms, 384 k-points, 2,250-point k-mesh for the density of states): 77 s on 4 vCPUs (Intel Xeon)."]}}